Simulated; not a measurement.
{"formula": "CdZnO2", "space_group": "Pna2_1", "property": "doping limits", "method": {"name": "r²SCAN supercells of the charged native defects, at one k-point, corrected for their size, and set against HSE06's band edges", "program": "VASP 6.6.1, with our DFT code for the band edges and the permittivity, and pydefect 0.10.1 for the correction", "known_error": "Where two crystals' limits differed by 0.75 eV or more, the one with the lower value had reached the higher measured carrier density in 26 of 26 p-type pairs, mostly against three oxides, and 36 of 47 n-type ones, and in wide gaps the limits can be too hopeful by 0.7 eV or more."}, "notes": ["A limit is the Fermi level at which the first of these native defects costs nothing, and says nothing of whether a dopant dissolves or is shallow.", "The remaining notes are on the crystal's structure and ground state.", "The gap of an oxide of Zn, Cd, In or tetravalent Sn in r²SCAN is often half the real one."], "caution": "Some of these results are doubtful; see the notes after them.", "values": {"host_band_gap_eV": 1.6, "p_type_limit_above_valence_band_eV": 0.21, "n_type_limit_below_conduction_band_eV": -2.05, "growth_for_these_limits": "the best for each doping"}, "structure": {"cell": {"a": 5.896, "b": 6.891, "c": 5.452}, "sites": [["Cd", "4a", 0.0898, 0.1229, 0], ["Zn", "4a", 0.0765, 0.6266, 0.0028], ["O", "4a", 0.0614, 0.6076, 0.3634], ["O", "4a", 0.1004, 0.1423, 0.4069]], "relaxed_in": "r²SCAN", "starting_structure": "a calculated one from the Alexandria database"}, "ground_state": {"method": "r²SCAN", "program": "our DFT code", "energy_above_hull_meV_per_atom": 41, "magnetic_order": "none"}, "notes_on_the_results": {"notes": ["The limits are from vacancies of Cd, Zn and O; interstitial Cd, Zn and O; the antisites O on Cd, O on Zn, Cd on O and Zn on O. Net charges are in brackets, with any spin. With its electrons paired, each is taken at its usual charges, or, if it has none, at growing charges of both signs, up to one that is too great for it, and beyond 4 only as far as its ions' full charges lead. Unpaired electrons are tried where one of those states has a level for them. A listed state needn't be the defect's stable one anywhere in the gap, and at a high charge may include carriers that the host traps beside it. The supercell has 64 atoms, and its images lie 10.6 Å apart. There, at one mean-value k-point, away from Γ, VASP relaxed 60 defect structures with PBEsol, and then, with r²SCAN, each defect's best at each charge that it held. A relaxation stops, often at its first step in the second functional, once it is predicted to gain under 4 meV more in the first or 8 meV in the second, and that gain is counted. One that runs out of steps may have up to 50 meV left. The size correction (after Kumagai and Oba) uses a static permittivity of 10.1 to 11.1 by axis, from our DFT code's perturbation theory with r²SCAN. That functional gives this crystal a direct gap of only 0.48 eV, so the permittivity is a rough one, from a coarse k-mesh that avoids the points of high symmetry.", "Aligned by the mean electrostatic potential, HSE06's valence-band top lies 0.81 eV below r²SCAN's, and its conduction-band bottom 0.32 eV above r²SCAN's, whose gap is 0.47 eV with the supercell's settings. The chemical potentials are bounded by the crystal's competing phases, calculated in our DFT code with r²SCAN at 0 K, and by O₂ at 1000 K and 1 bar, with free energies from CODATA and the NIST-JANAF tables. Any lower form of its own formula is ignored. These energies put the crystal 41 meV per atom above its competing phases of other formulas, so it is taken as level with them, which narrows the chemical potentials' range or fixes them.", "p-type limit: 0.21 eV, counted from the valence-band top into the gap. With the Fermi level there, the O vacancy (2+) costs nothing. By HSE06's edges that is too near the edge to tell whether p-type doping is hindered. This is with chemical potentials, counted from the elements at 0 K, of −1.41 eV for Cd, −2.17 eV for Zn and −1.10 eV for O, in equilibrium with O₂ gas at 1000 K and 1 bar, solid CdO from the Materials Project and solid ZnO from the Materials Project.", "In that growth, with the Fermi level at the valence-band top, the formation energies, in the order in which the donors would pin it, are −0.42 eV for the O vacancy (2+), −0.18 eV for interstitial Zn (2+), 0.08 eV for interstitial Cd (2+), 0.34 eV for Zn on O (4+), 0.36 eV for Cd on O (4+), 1.04 eV for Zn on O (3+, spin 1/2), 1.54 eV for Cd on O (3+, spin 1/2), 1.05 eV for Cd on O (2+), 1.45 eV for Zn on O (2+), 4.29 eV for O on Cd (+, spin 1/2) and 4.85 eV for O on Zn (+, spin 1/2). Where a defect costs more at a greater charge, by these energies it never takes that charge with the Fermi level in the gap. Around the O vacancy (2+), its 2 nearest Zn (at first 1.97 Å away) move about 0.45 Å outwards, and its 2 nearest Cd (at first 2.19 Å away) move about 0.35 Å outwards.", "n-type limit: −2.05 eV, counted from the conduction-band bottom into the gap, and so inside the band. Only with the Fermi level there would the Cd vacancy (2−) cost nothing. This is with chemical potentials, counted from the elements at 0 K, of 0.00 eV for Cd, −0.76 eV for Zn and −2.51 eV for O, in equilibrium with elemental Cd, solid CdO from the Materials Project and solid ZnO from the Materials Project.", "In that growth, with the Fermi level at the conduction-band bottom, the formation energies, in the order in which the acceptors would pin it, are 4.10 eV for the Cd vacancy (2−), 4.79 eV for interstitial O (2−), 9.68 eV for O on Cd (4−), 4.91 eV for the Zn vacancy (2−), 8.68 eV for O on Cd (3−, spin 1/2), 7.81 eV for O on Cd (2−), 8.71 eV for O on Zn (2−), 4.54 eV for interstitial O (−, spin 1/2), 5.21 eV for the Cd vacancy (−, spin 1/2), 5.93 eV for the Zn vacancy (−, spin 1/2), 7.41 eV for O on Cd (−, spin 1/2) and 8.21 eV for O on Zn (−, spin 1/2). Where a defect costs more at a greater charge, by these energies it never takes that charge with the Fermi level in the gap. Around the Cd vacancy (2−), its 4 nearest O (at first 2.19 to 2.22 Å away) move by 0.1 to 0.5 Å outwards.", "O on Cd (2+) and O on Zn (2+) are left out, since each doesn't hold that charge here, and takes electrons from the valence band or from distant atoms. O on Zn (4−), O on Zn (3−), Cd on O (2−), Cd on O (−), Zn on O (2−) and Zn on O (−) are left out, since each doesn't hold that charge here, and gives electrons to the conduction band or to distant atoms. Whether a defect holds a charge was tested only in PBEsol or r²SCAN, so a state that is left out might be held with the Fermi level between r²SCAN's band edge and HSE06's. Both limits lie beyond r²SCAN's own band edges, so such a state could pin the Fermi level sooner. A hole or an electron in a wide orbital that is made of a band's own states is taken to move with that band's edge from r²SCAN to HSE06. The formation energies above include that change, which is 0.81 eV for Cd on O (3+, spin 1/2), 0.81 eV for the Cd vacancy (−, spin 1/2) and 0.81 eV for the Zn vacancy (−, spin 1/2). Far inside a band, a charge state that wasn't calculated can form first. So may one that the defect doesn't hold at the band's edge. Such a limit can therefore be too hopeful, by up to about 1 eV.", "The remaining notes are on the crystal's structure and ground state.", "Learned potentials relaxed some other structures of this formula and put them higher, and DFT didn't calculate them, so one may still be lower."]}, "run_times": {"this_property": ["Our DFT code, r²SCAN single point (16 atoms, 48 k-points): 11 s on 4 vCPUs (AMD EPYC).", "Our DFT code, HSE06 single point (16 atoms, 90 k-points): 1.8 min on 16 vCPUs (AMD EPYC).", "Our DFT code, r²SCAN single point with band energies (16 atoms, 108 k-points, bands at 4 k-points): 20 s on 4 vCPUs (AMD EPYC).", "Our DFT code, r²SCAN DFPT permittivity and Born charges with their ground state (16 atoms, 32 k-points): 2.6 min on 16 vCPUs (AMD EPYC).", "Our DFT code, r²SCAN DFPT Γ-point phonons with their ground state (16 atoms, 32 k-points): 14 min on 16 vCPUs (AMD EPYC).", "pydefect, finite-size charge corrections, 83 runs: 2 to 3 s each on 4 vCPUs, summing to 2.9 min.", "Its runs, timed or not, include those on the perfect crystal, and any on an element, but not those behind its hull of competing phases."]}}